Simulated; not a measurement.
{"formula": "CaLa2Se3", "space_group": "P-3m1", "property": "surface energy and work function", "of": {"face": "(0 0 0 1)", "termination": "half a plane of Ca, with Se at 1.65 Å beneath it as cut"}, "method": {"name": "r²SCAN+rVV10 on a slab", "program": "dft", "known_error": "In our r²SCAN tests, work functions were 0.2 eV too low on average and up to 0.7 (37 faces of 16 crystals), and five elements' mean surface energies within 21% of measurement; compounds' are untested."}, "notes": ["The surface stress is rough: in our test on one face of a metal, it went from 0.8 to 1.9 N/m with the mesh and the thickness.", "The cut leaves half of one plane on each side, and a face that ends in a whole plane can have very different values.", "The cut breaks 19.1 Ca–Se (2.96 Å) bonds per nm², for the two new faces together.", "The slab is bare and stoichiometric. A learned potential (PET-OMat) chose its cut and starting positions, from which r²SCAN+rVV10 relaxed it. A reconstruction may have been missed, and no other thickness was tried."], "structure": {"cell": {"a": 4.256, "c": 10.479}, "sites": [["Ca", "1a", 0, 0, 0], ["La", "2d", "1/3", "2/3", 0.3378], ["Se", "1b", 0, 0, 0.5], ["Se", "2d", "1/3", "2/3", 0.8422]], "relaxed_in": "r²SCAN+rVV10", "starting_structure": "a calculated one from the Open Quantum Materials Database", "slab": {"atoms": 12, "thickness_A": 10.5, "surface_cell": {"a": 4.26, "b": 7.37, "gamma": 90.0}}}, "values": {"surface_energy_J_per_m2": 1.13, "work_function_eV": 2.7, "tensile_surface_stress_averaged_over_directions_N_per_m": -0.2, "outer_atoms_move_out_from_slab_middle_A": {"Ca": -0.29}}, "ground_state": {"method": "r²SCAN+rVV10", "program": "dft", "energy_above_hull_meV_per_atom": 22, "magnetic_order": "none"}, "run_times": {"this_property": ["The learned potential PET-OMat, first guess at the structure, which DFT may not use (6 atoms): 8 s on 4 vCPUs (AMD EPYC).", "The learned potential PET-OMat, screening and relaxations of candidate slabs, 3 runs (at most 112 atoms): from 18 s (1 face) to 2.8 min (14 faces) on 16 vCPUs, summing to 3.5 min.", "r²SCAN+rVV10 relaxation in a fixed cell, 4 runs (cell with vacuum): from 18 s (12 atoms, 45 k-points, 4 steps) to 2.1 min (48 atoms, 20 k-points, 6 steps) on 16 vCPUs (AMD EPYC), summing to 4.1 min.", "r²SCAN+rVV10 single point, 8 runs: from 22 s (12 atoms, 728 k-points) to 1.9 min (48 atoms, 42 k-points, cell with vacuum) on 16 vCPUs, summing to 6.0 min.", "Together these used 3.6 vCPU-hours.", "These runs were for 4 cuts of its faces together."]}}